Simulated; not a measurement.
{"formula": "BaMgAgAl", "space_group": "R3m", "property": "orbital make-up of the electronic states", "method": {"name": "r²SCAN, with Löwdin's projections of the states", "program": "our DFT code", "known_error": "In our tests on 61 crystals, our DFT code and VASP agreed within 0.05 eV on a centre and 1 point on a share nine times in ten, but another choice of orbitals often changes a share by 10 to 60% of itself, and typically moves a centre by 0.1 eV, or by 0.3 for an early metal's d and 0.7 for a metal's p."}, "notes": ["Our DFT code projects the states on free atoms' orbitals, made orthogonal by Löwdin's method, and our own script averages over energy, so counts and shares are approximate.", "A shell's centre is the mean energy of the middle 80% of its filled states, over all its element's atoms, and its marks are the means around their 10% and 90% points. Its count includes its share of the bonds, so a formally empty shell has one too.", "Energies are from the Fermi level, and states are counted down to −12 eV, or −17 for Ba 5p and Al 3p. A shell may have gaps between its marks, so its centre is a mean and needn't be a level. Weight in a distant band can pull a mark far out, and the centre too.", "Densities of states are of both spins, and are converged to about 5%, except beside narrow peaks and in dips. Those at the Fermi level are averaged over about 0.1 eV, so beside a steep edge they take in its tail.", "The rest of the states lies in shells that aren't named, such as most elements' outer s, or in no orbital, as between the atoms. Most metals' empty p shells aren't projected on, so their neighbours' counts and shares take in part of that weight.", "The empty d shell of Ba is projected on for the shares, and not for the counts.", "The d shell of Ba is wide enough to take in part of the neighbours' states, so its weight at the Fermi level can be too high.", "These states are calculated without spin–orbit coupling, which would split Ba 5p."], "values": {"filled_shells": {"Ba 5p": {"electrons_per_atom": 6.0, "centre_eV": -14.38, "lower_mark_eV": -14.5, "upper_mark_eV": -14.3}, "Ag 4d": {"electrons_per_atom": 9.8, "centre_eV": -5.36, "lower_mark_eV": -5.8, "upper_mark_eV": -4.9}, "Al 3p": {"electrons_per_atom": 3.4, "centre_eV": -1.82, "lower_mark_eV": -5.0, "upper_mark_eV": -0.4}}, "states_at_the_fermi_level_per_eV_per_atom": 0.59, "mean_states_per_eV_per_atom_in_ranges_from_the_fermi_level": {"−1.5 to 0 eV": 0.48, "−0.3 to 0 eV": 0.33, "0 to 0.3 eV": 0.98, "0 to 1.5 eV": 0.63}, "shares_at_the_fermi_level_percent": {"Ba 5d": 49, "Al 3p": 25, "Ag 4d": 2, "the rest": 25}, "states_at_the_fermi_level_per_eV_per_atom_of_its_element": {"Ba 5d": 1.14, "Ag 4d": 0.046, "Al 3p": 0.58}}, "structure": {"cell": {"a": 4.764, "c": 18.041}, "sites": [["Ba", "3a", 0, 0, 0], ["Mg", "3a", 0, 0, 0.4944], ["Ag", "3a", 0, 0, 0.8161], ["Al", "3a", 0, 0, 0.1958]], "relaxed_in": "r²SCAN", "starting_structure": "a calculated one from the Alexandria database"}, "ground_state": {"method": "r²SCAN", "program": "our DFT code", "energy_above_hull_meV_per_atom": 71, "magnetic_order": "none"}, "notes_on_the_results": {"notes": ["Within 1.5 eV of the Fermi level the density of states, per eV and atom and averaged over about 0.1 eV, is highest (1.09) at +0.20 eV. It stays above half of that from −0.03 to +0.42 eV. Within 1.5 eV of the Fermi level it is lowest (0.26) at −0.25 eV."]}, "run_times": {"this_property": ["Our DFT code, r²SCAN single point with density of states, 2 runs (4 atoms, 9×9×9 k-mesh, 16×16×16 k-mesh for the density of states): 16 to 19 s each on 16 vCPUs (AMD EPYC).", "Of these, the runs added for the analysis of the shells (methods run: r²SCAN) used 5.1 vCPU-minutes.", "Of these, the runs added for the analysis of the Fermi level (methods run: r²SCAN) used 4.3 vCPU-minutes.", "A calculation may also rest on runs that weren't added for it."]}}